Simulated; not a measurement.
{"formula": "Cd3TeS2", "space_group": "Fdd2", "property": "point defect", "of": {"defect": "Tb on Cd's site", "site": ["Cd", "16b", 0.0005, 0.2406, 0]}, "method": {"name": "HSE06 supercell at one k-point, with the atoms held where r²SCAN+rVV10 left them after a search in PBEsol, and corrected for its size, with the 4f electrons of Tb held in the core, as many as Tb³⁺ has", "program": "VASP 6.6.1, with our DFT code for the band gap and the permittivities, and pydefect 0.10.1 for the correction", "known_error": "This sort of defect wasn't checked systematically, but donors' levels deeper than 0.1 eV were 0.3 eV from measured ones on average, and anion vacancies' 0.5 eV; any level at which the 4f shell of Tb gains or loses an electron is missing, and so is any charge that needs one."}, "notes": ["Charges from +1 to −1 were calculated, in a supercell of 72 atoms whose images lie 12.1 Å apart. There, at one mean-value k-point, away from Γ, VASP relaxed 13 defect structures with PBEsol, and then, with r²SCAN+rVV10, the best at each charge that the defect held. A relaxation stops, often at its first step in the second functional, once it is predicted to gain under 4 meV more in the first or 8 meV in the second, and that gain is counted. One that runs out of steps may have up to 50 meV left. The size correction (after Kumagai and Oba) uses a static permittivity of 9.8 to 9.9 by axis. Of three sites it is on the one that is lowest at a charge of +1, by 0.01 and 0.36 eV in PBEsol. Its other charges were started only there, and on another site its levels may differ.", "Only the nearest neighbours are listed, so longer bonds may be left out.", "A shallow level's depth isn't the hybrid's own, since the model takes its mass and permittivity from the study in r²SCAN.", "The remaining notes are on the crystal's structure and ground state.", "Without spin–orbit coupling, a narrow gap in r²SCAN+rVV10 of a compound of Sb, Te, Hg or Tl can be too wide as well as too narrow."], "caution": "Some of these results are doubtful; see the notes after them.", "values": {"host_band_gap_eV": 1.67, "stable_charges": [1, 0], "transition_levels": [{"charges": "+1/0", "above_valence_band_eV": 1.65, "below_conduction_band_eV": 0.02, "kind": "shallow donor"}]}, "structure": {"cell": {"a": 8.579, "b": 25.74, "c": 12.114}, "sites": [["Cd", "16b", 0.0005, 0.2406, 0], ["Cd", "16b", 0.0184, 0.4186, 0.5164], ["Cd", "16b", 0.0182, 0.0783, 0.511], ["Te", "16b", 0.0017, 0.3295, 0.1331], ["S", "8a", 0, 0, 0.1355], ["S", "8a", 0, 0, 0.6361], ["S", "16b", 0.0006, 0.164, 0.1334]], "relaxed_in": "r²SCAN+rVV10", "starting_structure": "a calculated one from the Alexandria database"}, "ground_state": {"method": "r²SCAN+rVV10", "program": "our DFT code", "energy_above_hull_meV_per_atom": 23, "magnetic_order": "none"}, "notes_on_the_results": {"notes": ["VASP then ran HSE06 on two of the defect's structures and on the perfect cell, with the atoms held. Those are the states that were stable in r²SCAN or might become so, and the hybrid hasn't tested any other charge. The valence-band top is the perfect cell's highest level, moved by r²SCAN's step from its k-point to the true top, and the gap of 1.7 eV is HSE06's by our DFT code. These values leave out spin–orbit coupling, which narrows the ground state's gap by 0.10 eV.", "As the Fermi level rises through the gap, the defect's charge goes from +1 to 0. (+1/0) is shallow: no deeper state of its electron was found, and a hydrogen-like model with a calculated band mass of 0.14 free-electron masses binds it by roughly 0.019 eV. No negative state was found to be stable in the gap.", "Counting from the valence-band top, the study from r²SCAN+rVV10's energies, in the same gap, has (+1/0) shallow, about 0.019 eV from the conduction-band bottom by a hydrogen-like model.", "At a charge of +1, it has 3 S at 2.62 Å and 1 Te at 2.95 Å, where Cd had 3 S at 2.56 Å and 1 Te at 2.80 Å.", "In HSE06 some of the charge is in a band at a charge of 0, so that state is left out.", "The 4f electrons of Tb are held in the core, so any band edge, level or trapping that they would bring is left out. At a charge of −1 the extra electrons spread widely from each of the search's usual starting structures that settled in PBEsol, whose conduction band lies too low. So four distorted starting structures were relaxed again at a k-point where that band lies 0.57 eV higher. The lowest structure that kept those electrons localised was relaxed in r²SCAN+rVV10 at the usual k-point, and kept them there too.", "These further numbers aren't settled. A state at a charge of 0 isn't counted, since some of the charge is in a band. If it is counted, then by HSE06's own states, at +1 and 0, (+1/0) lies 0.73 eV inside the conduction band. The energy of so spread an electron depends on the cell. At its one k-point, the perfect crystal's lowest empty level lies 0.95 eV above the conduction-band bottom, and the electron gains up to 0.07 eV by exchange with itself."]}, "run_times": {"this_property": ["Our DFT code, r²SCAN single point (24 atoms, 15 k-points): 34 s on 4 vCPUs (AMD EPYC).", "Our DFT code, r²SCAN single point (24 atoms, 75 k-points): 25 s on 16 vCPUs (AMD EPYC).", "Our DFT code, r²SCAN single point with band energies (24 atoms, 15 k-points, bands at 33 k-points): 31 s on 16 vCPUs (AMD EPYC).", "Our DFT code, r²SCAN single point with band energies (24 atoms, 15 k-points, bands at 4 k-points): 37 s on 4 vCPUs (AMD EPYC).", "Our DFT code, HSE06 single point (24 atoms, 32 k-points): 5.4 min on 32 vCPUs (AMD EPYC).", "Our DFT code, r²SCAN single point with band energies (24 atoms, 32 k-points, bands at 4 k-points): 42 s on 4 vCPUs (AMD EPYC).", "Our DFT code, r²SCAN DFPT Γ-point phonons, permittivity and Born charges with their ground state (24 atoms, 48 k-points, further k-points of its own for the field's response): 7.0 min on 16 vCPUs (AMD EPYC).", "pydefect, finite-size charge corrections, 14 runs: 2 to 4 s each on 4 vCPUs, summing to 30 s.", "Its runs, timed or not, include those on the perfect crystal, and the semilocal search for the defect's structures."]}}